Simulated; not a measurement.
{"formula": "Tl2Sr2US6", "space_group": "C2/m", "property": "band gap", "method": {"name": "HSE06, without phonons or spin–orbit coupling, but for the values that name the coupling", "program": "dft", "known_error": "In our three tests on gaps that end in an empty f level, HSE06 without spin–orbit coupling lay 0 to 1.1 eV above the measured optical gap."}, "notes": ["The change that spin–orbit coupling makes to the gap is from HSE06 made self-consistent with it.", "Coordinates of k are in the reciprocal axes of the conventional cell."], "values": {"band_gap_eV": 2.25, "gap_type": "indirect, but nearly direct", "valence_top_at": "zone-boundary point k = (0.5, 0.5, 0)", "conduction_bottom_at": "zone-boundary point k = (0, 1, 0.5)", "least_direct_gap_eV": 2.27, "least_direct_gap_at": "zone-boundary point k = (0.5, 0.5, 0)", "band_gap_with_spin_orbit_eV": 2.03, "gap_type_with_spin_orbit": "indirect", "least_direct_gap_with_spin_orbit_eV": 2.07}, "structure": {"cell": {"a": 7.302, "b": 12.4, "c": 7.571, "beta": 108.97}, "sites": [["Tl", "4g", 0, 0.1719, 0], ["Sr", "4h", 0, 0.3353, 0.5], ["U", "2c", 0, 0, 0.5], ["S", "4i", 0.2147, 0, 0.2876], ["S", "8j", 0.2143, 0.1463, 0.7032]], "relaxed_in": "r²SCAN+rVV10", "starting_structure": "a calculated one from the Alexandria database"}, "ground_state": {"method": "r²SCAN+rVV10", "program": "dft", "energy_above_hull_meV_per_atom": 61, "band_gap_eV": 1.2, "band_gap_with_spin_orbit_eV": 1.04, "magnetic_order": "none"}, "run_times": {"this_property": ["HSE06 single point with band energies, 2 runs (11 atoms): 46 s (18 k-points, bands at 2 k-points) and 5.0 min (60 k-points, bands at 9 k-points) on 16 vCPUs.", "HSE06+SOC single point with band energies (11 atoms, 18 k-points, bands at 2 k-points): 11 min on 16 vCPUs (Intel Xeon).", "Together these used 4.4 vCPU-hours."]}}